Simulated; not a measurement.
{"formula": "Ba3CrTa2O9", "space_group": "C2/m", "property": "relaxed structure and formation energy", "method": {"name": "r²SCAN+U (U = 1 eV on Cr)", "program": "dft", "known_error": "On oxides and halides with a U in our tests, it missed measured formation enthalpies by 0.03 eV per atom and volumes by 1% on average. Its competing phases and elements may have used one too. Put on one zero, their energies agreed within 0.13 meV per atom in nine of ten, but about one magnetic run in fifty ended in another state."}, "notes": ["A learned potential took the relaxation's first steps, and DFT finished it. No distortion of lower symmetry was looked for, except any that an order of spins or orbitals brings, so the crystal may be unstable against one.", "The values with spin–orbit coupling rest on a further run, with no atom moved and the spins started along c. All the others leave it out.", "The hull is built from a list of measured and predicted phases of these elements, in the same method. Most of those were relaxed by a learned potential and then loosely by DFT, which in a few left the potential's cell as it was.", "The energies of the metals with a U, and of O₂, F₂ and Cl₂, each have a shift that is fitted to measured formation enthalpies.", "A label such as Ba1 counts that element's sites, in the structure's order.", "The formation energy is relative to bcc Ba, Cr's fitted energy, bcc Ta and O₂'s fitted energy.", "Our list of phases has no other structure of this formula, so none was compared.", "Its gap is called direct or indirect in the zone of the magnetic cell, which is twice as large as the crystal's primitive cell and folds its bands.", "In our tests on oxides, the gap in r²SCAN with a U missed measured ones by 0.5 eV on average, and was about as often too wide as too narrow.", "r²SCAN+U can choose the wrong magnetic order, or give one to a crystal that really has none.", "With a U, an order of the d orbitals can distort a crystal far more than it really does."], "caution": "Some of these results are doubtful; see the notes after them.", "structure": {"cell": {"a": 10.263, "b": 5.708, "c": 7.174, "beta": 93.49}, "sites": [["Ba", "2a", 0, 0, 0], ["Ba", "4i", 0.3308, 0, 0.6629], ["Cr", "2c", 0, 0, 0.5], ["Ta", "4i", 0.3385, 0, 0.1735], ["O", "2b", 0, 0.5, 0], ["O", "4e", 0.25, 0.25, 0], ["O", "4i", 0.1892, 0, 0.3179], ["O", "8j", 0.0769, 0.2537, 0.6778]], "relaxed_in": "r²SCAN+U (U = 1 eV on Cr)", "before_relaxation": {"source": "a calculated one from the Open Quantum Materials Database", "space_group": "P-3m1", "cell": {"a": 5.809, "c": 7.142}, "sites": [["Ba", "1a", 0, 0, 0], ["Ba", "2d", "1/3", "2/3", 0.3378], ["Cr", "1b", 0, 0, 0.5], ["Ta", "2d", "1/3", "2/3", 0.8257], ["O", "3e", 0.5, 0, 0], ["O", "6i", 0.1721, 0.8279, 0.6767]]}}, "values": {"formation_energy_eV_per_atom": -3.214, "energy_above_hull_meV_per_atom": 14, "band_gap_eV": 1.22, "gap_is_direct": false, "least_direct_gap_eV": 1.3, "density_g_per_cm3": 7.68, "volume_Å3_per_atom": 13.98, "magnetic_order": "antiferromagnetic", "kind_of_order_is_decided_in_this_method": true, "net_moment_μB_per_formula_unit": 0.0, "formation_energy_with_spin_orbit_eV_per_atom": -3.213, "band_gap_with_spin_orbit_eV": 1.15, "dimensions_of_bonding": 3, "is_polar": false, "nearest_neighbours_Å": {"Ta–O": 1.9, "Cr–O": 2.06, "Ba–O": 2.79}, "neighbours": {"Ba1": "12 O at 2.85 to 2.94 Å [BaO₁₂ cuboctahedron]", "Ba2": "12 O at 2.79 to 3.02 Å [BaO₁₂ cuboctahedron]", "Cr": "6 O (4 at 2.06 and 2 at 2.41 Å) [CrO₆ octahedron, uneven bonds]", "Ta": "6 O at 1.90 to 2.13 Å [TaO₆ octahedron, uneven bonds]", "O1 and O2": "2 Ta at 2.07 to 2.13 Å (180° apart) and 4 Ba at 2.85 to 2.97 Å", "O3": "1 Ta at 1.90 Å, 1 Cr at 2.41 Å (Ta–O–Cr 180°) and 4 Ba (1 at 2.79, 2 at 2.87 and 1 at 2.90 Å)", "O4": "1 Ta at 1.94 Å, 1 Cr at 2.06 Å (Ta–O–Cr 174°) and 4 Ba at 2.88 to 3.02 Å"}, "shortest_distances_of_other_pairs_Å": {"Ba–Ta": 3.52, "Ba–Cr": 3.52, "Ba–Ba": 3.99, "Cr–Ta": 3.99}, "lowest_mixture_of_other_formulas": [{"formula": "Ba5Ta4O15", "space_group": "P-3m1", "share_of_atoms": 0.533, "formation_energy_eV_per_atom": -3.408, "structure_is_from": "the Materials Project"}, {"formula": "Ba2CrTaO6", "space_group": "P6_3/mmc", "share_of_atoms": 0.444, "formation_energy_eV_per_atom": -3.176, "structure_is_from": "the Materials Project"}, {"formula": "Cr", "share_of_atoms": 0.022}], "energy_above_that_mixture_meV_per_atom": 14}, "notes_on_the_results": {"notes": ["The crystal's relaxation began in space group P-3m1 with 15 atoms in the primitive cell, and didn't keep that symmetry.", "Through its 12 O, Ba1 shares faces with 6 Ba, 2 Cr and 6 Ta, and corners with 12 Ba. Through its 12 O, Ba2 shares faces with 6 Ba, 3 Cr and 5 Ta, and corners with 12 Ba. Through its 6 O, Cr shares faces with 8 Ba, and corners with 6 Ta. Through its 6 O, Ta shares faces with 8 Ba, and corners with 3 Cr and 3 Ta (Ta–O–Ta 180°).", "The lowest calculated mixture of competing phases rests on the fitted energy of Cr, with which that metal's compounds are usually off by 0.1 eV for each of its atoms, and seldom by over 0.3. Alloys and other metal-rich compounds of Cr are left out in r²SCAN+U, and one of them might lower the mixture.", "Occupations of the d shells' natural orbitals, out of 1 for each spin, with U = 1 eV on Cr: Cr, majority 0.98, 0.97 × 2, 0.96, 0.23 and minority 0.17, 0.09, 0.07, 0.05 × 2.", "The electrons with a U may settle in several states, and this is the lowest that a search found in this cell. The orbitals with a U have less symmetry than the starting structure, and the atoms were free to follow."]}, "run_times": {"relaxation_and_ground_state": ["The learned potential PET-OMat, first guess at the structure, which DFT may not use (15 atoms): 12 s on 4 vCPUs (AMD EPYC).", "r²SCAN+U single point (15 atoms, 4×4×4 k-mesh, spin-polarised): 23 s on 4 vCPUs (AMD EPYC).", "r²SCAN+U search for the lowest filling of the orbitals, 3 runs (spin-polarised, light settings): from 17 s (30 atoms, 8 k-points) to 1.7 min (15 atoms, 18 k-points) on 4 vCPUs (AMD EPYC), summing to 2.3 min.", "r²SCAN+U single point, 7 runs (15 atoms, spin-polarised): from 14 s (48 k-points) to 30 s (4×4×4 k-mesh) on 4 vCPUs (AMD EPYC), summing to 2.7 min.", "r²SCAN+U single point, 15 runs (spin-polarised): from 8 s (30 atoms, 12 k-points, light settings) to 41 s (30 atoms, 120 k-points) on 16 vCPUs (AMD EPYC), summing to 4.7 min.", "r²SCAN+U relaxation, 2 runs (15 atoms, spin-polarised): 28 s (100 k-points, 6 steps) and 31 s (90 k-points, 7 steps) on 16 vCPUs (AMD EPYC).", "r²SCAN+U single point with band energies, 3 runs (30 atoms, spin-polarised): from 19 s (18 k-points, bands at 14 k-points) to 99 s (120 k-points, bands at 112 k-points) on 16 vCPUs (AMD EPYC), summing to 3.0 min.", "r²SCAN+U+SOC single point with band energies (30 atoms, 18 k-points, bands at 14 k-points): 4.9 min on 16 vCPUs (AMD EPYC).", "Together these used 4.0 vCPU-hours."]}}